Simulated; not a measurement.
{"material": "amorphous Zn₅₃Al₂₄In₂₃ oxide", "nominal_atomic_percent": {"Al": 10.74, "In": 10.29, "O": 55.26, "Zn": 23.71}, "how_its_cells_were_made": "The learned potential PET-MAD-S 1.6 cooled 6 melts of about 100 atoms (starting temperature 2800 to 3900 K) at 62 to 86 K/ps, with its pressure corrected to DFT's, to 45% of their starting temperature, and then to 300 K in a few ps. VASP, in r²SCAN+rVV10 without spin, then relaxed each glass's atoms and volume at 0 K. Springs kept the hot anions from pairing. So fast a quench leaves more disorder than a real glass has, and the composition may really crystallise or unmix.", "cells": 6, "density": {"method": "The volume that VASP's r²SCAN+rVV10 gave after the learned potential's quench.", "known_error": "It was 4% from the measured density (root mean square) in 45 oxide glasses and dense films.", "g_per_cm3": 5.3}, "thermal_conductivity": {"method": "Calculated by the harmonic theory of Allen and Feldman, in r²SCAN+rVV10 without spin, by our plane-wave PAW DFT code. That relaxed each cell's atoms again at its volume, to 0.003 eV/Å, and found its force constants by perturbation theory, at 500 eV and Γ. They were interpolated to 4×4×4 wavevectors, with the long-ranged forces of the Born charges. A mode's diffusivity sums its couplings to the others by the heat flux, and we gave that sum's delta function a Gaussian's standard deviation of 1.1 meV, which is four spacings of the lower half of the modes. The modes have Bose–Einstein statistics, and the structure is frozen at every temperature. Anharmonicity, the long free paths of sound waves, any electrons' heat and a film's interfaces are left out.", "known_error": "It usually reads low, and it failed its check on films. For about 55 bulk oxide glasses at room temperature, it gave a median 0.8 of the measured value, and 0.65 to 1.1 for eight in ten. About a quarter of those were measured as diffusivities, which we multiplied by our own heat capacities. For 19 oxide and nitride films the median was 0.8 too, but that range was 0.5 to 1.6, and it predicted the changes between one laboratory's films no better than assuming none. In–Zn and In–Ga–Zn oxides read 0.45 to 0.75, and no oxide of Hf or Zr could be checked. Other temperatures are nearly unchecked, and the cold values can be much lower still, as Si₃N₄'s was at 100 K.", "numerical_tests": "In tests on three to fourteen oxide cells each, other k-points, a higher cutoff or HSE06 moved the value at 300 K by under 2%. Twice the atoms moved Al₂O₃'s by 2%, and SiO₂'s by −1 ± 8%. VASP's force constants, with our own sum, agreed within 3% in two cells.", "cautions": ["Some of these results are doubtful; see the notes after them."], "at_300_k_w_per_m_k": 0.753, "its_standard_error_over_the_cells": 0.01, "by_cell_at_300_k_w_per_m_k": {"1": 0.772, "2": 0.734, "3": 0.787, "4": 0.774, "5": 0.727, "6": 0.724}, "thermal_diffusivity_at_300_k_mm2_per_s": 0.292, "by_temperature_w_per_m_k": {"100 K": 0.426, "150 K": 0.558, "200 K": 0.648, "250 K": 0.71, "300 K": 0.753, "400 K": 0.806, "500 K": 0.835, "600 K": 0.852}, "notes_on_the_results": {"cautions": ["In cell 4, the Bragg reflections are near or over our limit for a glass, so there may be some crystalline order."]}}, "minimum_thermal_conductivity": {"method": "Cahill and Pohl's formula, for comparison, with the speeds of sound from Voigt's averages of VASP's r²SCAN+rVV10 elastic constants. For those a learned potential proposed how the ions follow a strain.", "known_error": "For about 75 oxides and nitrides, the value at 300 K was a median 1.0 times the measured one, and 0.7 to 1.6 for eight in ten. Such cells' Young's moduli average about a fifth under the measured ones, so the speeds are probably a tenth low.", "longitudinal_and_transverse_speeds_km_per_s": [5.32, 2.71], "at_300_k_w_per_m_k": 0.99, "at_high_temperature_w_per_m_k": 1.1}, "thermodynamics": {"method": "Our harmonic sums over the same r²SCAN+rVV10 modes of our DFT code, at constant volume.", "known_error": "They weren't checked against measurements. They leave out anharmonicity, expansion, the glass transition and the configurational entropy.", "heat_capacity_j_per_g_k": {"100 K": 0.216, "150 K": 0.313, "200 K": 0.388, "250 K": 0.445, "300 K": 0.486, "400 K": 0.54, "500 K": 0.57, "600 K": 0.589}, "vibrational_entropy_at_300_k_j_per_k_and_mole_of_atoms": 21.0, "zero_point_energy_mev_per_atom": 66.6}, "vibrations": {"method": "Our sums over the same harmonic r²SCAN+rVV10 modes and Allen–Feldman diffusivities of our DFT code, with the cells pooled. A participation ratio is 1 where all atoms share a mode's energy equally.", "known_error": "They weren't checked against measurements. In four cells of various glasses, VASP's wavenumbers agreed within about 5 cm⁻¹ (root mean square). So small a cell describes the lowest band poorly, and overstates a localised mode's participation ratio.", "columns": ["per cent of the modes", "their mean diffusivity in mm²/s", "per cent of the conductivity at 300 K", "their mean participation ratio at Γ", "per cent of the infrared intensity at Γ, by the Born charges of every cell"], "by_wavenumber_per_cm": {"0 to 100": [10.9, 0.491, 23.8, 0.25, 1.5], "100 to 200": [21.2, 0.366, 33.4, 0.33, 5.4], "200 to 300": [14.2, 0.258, 14.7, 0.36, 10.1], "300 to 400": [13.4, 0.214, 10.2, 0.32, 16.2], "400 to 500": [12.5, 0.223, 8.7, 0.28, 22.3], "500 to 600": [10.8, 0.193, 5.5, 0.22, 15.8], "600 to 700": [7.9, 0.129, 2.2, 0.14, 10.5], "700 to 800": [5.7, 0.12, 1.1, 0.1, 11.4], "800 to 900": [2.9, 0.096, 0.4, 0.07, 5.6], "900 to 1000": [0.3, 0.029, 0.0, 0.02, 1.0], "1000 to 1100": [0.1, 0.015, 0.0, 0.02, 0.2]}}, "dielectric_response": {"method": "Perturbation theory in r²SCAN+rVV10 by our DFT code, on a shifted 2×2×2 mesh, with the ions' part from the harmonic modes at Γ. One soft mode can dominate that part in a cell, so these are medians over every cell.", "known_error": "These weren't themselves checked against measurements. In 356 oxide cells both constants were a median 2% above those of a method in VASP, whose static constant erred by about 25% against measured oxides. That one was 1.6 to 1.8 times too high for five of nine films with much La or Zr, and only 0.4 to 0.6 of the four highest measured constants, those of Nb₂O₅, SrTa₂O₆, LaLuO₃ and a bismuth borate.", "electronic_dielectric_constant": 3.84, "static_dielectric_constant": 13.2, "mean_born_charges_e": {"Al": 2.72, "In": 3.14, "O": -2.01, "Zn": 2.08}}, "run_times": ["r²SCAN+rVV10 relaxation, perturbation theory with a field and Allen–Feldman sums in our DFT code, 6 runs (96 to 103 atoms): 493 to 616 s each on 16 vCPUs (AMD EPYC)."]}